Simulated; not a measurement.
{"formula": "Zr3PdAu2Al3", "space_group": "P-62m", "property": "orbital make-up of the electronic states", "method": {"name": "r²SCAN, with Löwdin's projections of the states", "program": "our DFT code", "known_error": "In our tests on 61 crystals, our DFT code and VASP agreed within 0.05 eV on a centre and 1 point on a share nine times in ten, but another choice of orbitals often changes a share by 10 to 60% of itself, and typically moves a centre by 0.1 eV, or by 0.3 for an early metal's d and 0.7 for a metal's p."}, "notes": ["Our DFT code projects the states on free atoms' orbitals, made orthogonal by Löwdin's method, and our own script averages over energy, so counts and shares are approximate.", "A shell's centre is the mean energy of the middle 80% of its filled states, over all its element's atoms, and its marks are the means around their 10% and 90% points. Its count includes its share of the bonds, so a formally empty shell has one too.", "Energies are from the Fermi level, and states are counted down to −12 eV, or −17 for Zr 4d and Al 3p. A shell may have gaps between its marks, so its centre is a mean and needn't be a level. Weight in a distant band can pull a mark far out, and the centre too.", "Densities of states are of both spins, and are converged to about 5%, except beside narrow peaks and in dips. Those at the Fermi level are averaged over about 0.1 eV, so beside a steep edge they take in its tail.", "The rest of the states lies in shells that aren't named, such as most elements' outer s, or in no orbital, as between the atoms. Most metals' empty p shells aren't projected on, so their neighbours' counts and shares take in part of that weight.", "These states are calculated without spin–orbit coupling, which would split Au 5d."], "values": {"filled_shells": {"Zr 4d": {"electrons_per_atom": 3.0, "centre_eV": -2.21, "lower_mark_eV": -6.1, "upper_mark_eV": -0.4}, "Pd 4d": {"electrons_per_atom": 9.2, "centre_eV": -4.3, "lower_mark_eV": -5.3, "upper_mark_eV": -2.9}, "Au 5d": {"electrons_per_atom": 9.4, "centre_eV": -5.7, "lower_mark_eV": -6.4, "upper_mark_eV": -4.5}, "Al 3p": {"electrons_per_atom": 2.5, "centre_eV": -3.14, "lower_mark_eV": -6.8, "upper_mark_eV": -0.6}}, "states_at_the_fermi_level_per_eV_per_atom": 0.31, "mean_states_per_eV_per_atom_in_ranges_from_the_fermi_level": {"−1.5 to 0 eV": 0.68, "−0.3 to 0 eV": 0.39, "0 to 0.3 eV": 0.27, "0 to 1.5 eV": 0.56}, "shares_at_the_fermi_level_percent": {"Zr 4d": 61, "Al 3p": 20, "Au 5d": 6, "Pd 4d": 3, "the rest": 9}, "states_at_the_fermi_level_per_eV_per_atom_of_its_element": {"Zr 4d": 0.58, "Pd 4d": 0.092, "Au 5d": 0.087, "Al 3p": 0.19}}, "structure": {"cell": {"a": 6.773, "c": 4.128}, "sites": [["Zr", "3f", 0.4145, 0, 0], ["Pd", "1a", 0, 0, 0], ["Au", "2d", "1/3", "2/3", 0.5], ["Al", "3g", 0.7572, 0, 0.5]], "relaxed_in": "r²SCAN", "starting_structure": "a calculated one from the Alexandria database"}, "ground_state": {"method": "r²SCAN", "program": "our DFT code", "energy_above_hull_meV_per_atom": 0, "magnetic_order": "none"}, "notes_on_the_results": {"notes": ["Within 1.5 eV of the Fermi level the density of states, per eV and atom and averaged over about 0.1 eV, is highest (1.04) at +0.85 eV. It stays above half of that from +0.63 to +1.28 eV. Within 1.5 eV of the Fermi level it is lowest (0.26) at +0.20 eV."]}, "run_times": {"this_property": ["Our DFT code, r²SCAN single point with density of states (9 atoms, 324 k-points, 1,936-point k-mesh for the density of states): 60 s on 4 vCPUs (AMD EPYC)."]}}